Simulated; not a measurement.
{"formula": "RhPSe", "space_group": "P2_13", "property": "point defect", "of": {"defect": "Sb on Se's site"}, "method": {"name": "r²SCAN supercell at one k-point, searched from several starting structures in PBEsol, corrected for its size, and set against HSE06's band edges", "program": "VASP 6.6.1, with our DFT code for the band edges and the permittivity, and pydefect 0.10.1 for the correction", "known_error": "Twenty-four acceptors' levels were 0.26 eV from measured ones on average, and mostly too deep; formation energies were 0.5 eV off for Schottky and Frenkel pairs, nearly all in halides, and a like calculation of neutral oxygen vacancies was 0.8 eV off."}, "notes": ["Charges from +1 to −1 were calculated, in a supercell of 48 atoms whose images lie 10.1 Å apart. There, at one mean-value k-point, away from Γ, VASP relaxed eight defect structures with PBEsol, and then, with r²SCAN, the best at each charge that the defect held. A relaxation stops, often at its first step in the second functional, once it is predicted to gain under 4 meV more in the first or 8 meV in the second, and that gain is counted. One that runs out of steps may have up to 50 meV left. The size correction (after Kumagai and Oba) uses a static permittivity of 20.", "This method can miss carriers that trap themselves on low-spin Co in its oxides, so it may miss one on Rh here, and a shallow level may in truth be deep.", "Only the nearest neighbours are listed, so longer bonds may be left out.", "The remaining notes are on the crystal's structure and ground state.", "A real form can lie above another if it is made at high pressure or temperature. DFT can also misrank two forms, as r²SCAN puts rutile above anatase, and hcp Co above bcc.", "The gap in r²SCAN is typically 20 to 30% too narrow, by our tests."], "values": {"host_band_gap_eV": 1.85, "stable_charges": [0, -1], "transition_levels": [{"charges": "0/-1", "above_valence_band_eV": 0.01, "below_conduction_band_eV": 1.84, "kind": "shallow acceptor"}], "formation_energy_with_fermi_level_at_valence_band_top_eV": {"0": 1.81, "-1": 1.82}, "formation_energy_with_fermi_level_in_mid_gap_eV": 0.9, "growth_for_these_energies": {"favours_the_defect": "most", "chemical_potentials_from_elements_at_0_K_eV": {"Sb": -0.15, "Se": -0.44}, "in_equilibrium_with": ["solid RhP₂ from the Materials Project", "solid RhSbSe from the Materials Project"]}}, "structure": {"cell": {"a": 5.826}, "sites": [["Rh", "4a", 0.0138, 0.0138, 0.0138], ["P", "4a", 0.6135, 0.6135, 0.6135], ["Se", "4a", 0.3847, 0.3847, 0.3847]], "relaxed_in": "r²SCAN", "starting_structure": "a calculated one from the Materials Project"}, "ground_state": {"method": "r²SCAN", "program": "our DFT code", "energy_above_hull_meV_per_atom": 20, "magnetic_order": "none"}, "notes_on_the_results": {"notes": ["Aligned by the mean electrostatic potential, HSE06's valence-band top lies 0.29 eV below r²SCAN's, and its conduction-band bottom 0.18 eV above r²SCAN's, whose gap is 1.38 eV with the supercell's settings. Unless it is said below, a deep level stays put while those edges move, so its depth changes by that edge's shift.", "The level (0/−1) is shallow: no deeper state of its hole was found by a search that began in PBEsol, and a hydrogen-like model with a calculated band mass of 0.4 free-electron masses binds it by roughly 0.013 eV.", "At a charge of −1, it has 1 P at 2.44 Å and 3 Rh at 2.57 Å, where Se had 1 P at 2.31 Å and 3 Rh at 2.51 Å.", "With the Fermi level less than 0.02 eV below the conduction-band bottom its energy is below zero, so it would form until it had pushed the Fermi level back.", "The remaining notes are on the crystal's structure and ground state.", "The crystal lies 20 meV per atom above another structure of this formula, one from Alexandria in space group Pca2_1."]}, "run_times": {"this_property": ["Our DFT code, r²SCAN single point (12 atoms, 54 k-points): 7 s on 4 vCPUs (AMD EPYC).", "Our DFT code, HSE06 single point with band energies (12 atoms, 5×5×5 k-mesh, bands at 3 k-points): 1.7 min on 16 vCPUs (AMD EPYC).", "Our DFT code, r²SCAN single point with band energies (12 atoms, 5×5×5 k-mesh, bands at 4 k-points): 11 s on 4 vCPUs (AMD EPYC).", "Our DFT code, r²SCAN DFPT Γ-point phonons, permittivity and Born charges with their ground state (12 atoms, 5×5×5 k-mesh, further k-points of its own for the field's response): 39 s on 16 vCPUs (AMD EPYC).", "pydefect, finite-size charge corrections, 7 runs: 2 s each on 4 vCPUs (AMD EPYC), summing to 14 s.", "Its runs, timed or not, include those on the perfect crystal, and any on an element, but not those behind its hull of competing phases."]}}